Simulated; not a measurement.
{"formula": "ZnZr(SO4)3", "space_group": "R3c", "property": "spontaneous polarisation and its reversal", "method": {"name": "r²SCAN, by the Berry phase along a path from a relaxed non-polar structure, at 0 K", "program": "The DFT code, with our own scripts for that structure, the path, the branch and the barrier", "known_error": "The error of these figures isn't known, since our tests against measurement counted no such run."}, "notes": ["Of five far references that were found, DFT was given only the two that a learned potential, PET-OMat, chose after relaxing each itself. No value here is the potential's.", "References were sought only in the crystal's primitive cell. An antipolar order that needs a larger cell wasn't tried, and could lie far lower, even below the crystal.", "The search can miss a real ferroelectric, as in our tests it did NaNO₂, which reverses by turning its groups.", "The remaining notes are on the crystal's structure and ground state.", "The gap in r²SCAN is typically 20 to 30% too narrow, by our tests."], "caution": "Some of these results are doubtful; see the notes after them.", "values": {"spontaneous_polarisation_μC_per_cm2": null, "switching_barrier_upper_bound_meV_per_atom": null, "polar_well_depth_upper_bound_meV_per_atom": null, "ideal_switching_field_upper_bound_MV_per_cm": null}, "structure": {"cell": {"a": 8.74, "c": 22.583}, "sites": [["Zn", "6a", 0, 0, 0.0005], ["Zr", "6a", 0, 0, 0.2105], ["S", "18b", 0.0121, 0.2945, 0.1021], ["O", "18b", 0.0285, 0.2083, 0.7615], ["O", "18b", 0.0384, 0.2132, 0.0501], ["O", "18b", 0.1534, 0.4644, 0.8222], ["O", "18b", 0.1598, 0.4693, 0.112]], "relaxed_in": "r²SCAN", "starting_structure": "a calculated one from the Materials Project"}, "ground_state": {"method": "r²SCAN", "program": "dft", "energy_above_hull_meV_per_atom": 0, "magnetic_order": "none"}, "notes_on_the_results": {"notes": ["This run failed a check, so its figures are only in these notes, as calculated, and aren't given as values. The route that was found is so long and so high that it says little of the crystal's own polarisation.", "The polarisation came out as 101 μC/cm², along +c. The polarisation is the change from the reference, a non-polar structure halfway to the reversed crystal, on the one branch that the Berry phase follows over 19 points of a path from there to the crystal, which are interpolated and not relaxed. It is the charge that this route carries, and one that moves other atoms, or turns whole molecules, can give another size or the opposite sign.", "Relaxed with its symmetry held, the reference has space group R-3c, and came out 140 meV per atom above the crystal.", "With its own axes and origin, it has a = 8.827 Å and c = 20.056 Å, with Zn at 6b (0, 0, 0), Zr at 6a (0, 0, 0.25), S at 18e (0.3144, 0, 0.25), O at 36f (0.0054, 0.1851, 0.931) and O at 36f (0.0264, 0.2144, 0.3064).", "From the reference to the crystal, the crystal's sites move along the polarisation by Zn +0.51, Zr −0.40, S +0.92, O1 −0.52, O2 +0.07, O3 −0.37 and O4 +0.82 Å, measured from the mean of the O atoms. The largest shift in any direction is 1.44 Å, of O.", "Barrier to reversal: at most 1676 meV per atom, at 46% of the way from the crystal to the reference. The points between the two are interpolated and not relaxed, so the hump may be far smaller or absent on a better path, and another route could be easier. Without the hump, the barrier would be the reference's own height.", "Ideal switching field: at most 785 MV/cm, from the path's steepest slope of the energy against the polarisation, with the whole crystal turning over at once. Real crystals switch at far lower fields, by moving the walls between domains, if they don't break down first.", "The path has a gap at every point that was calculated, and the reference's is 4.05 eV.", "Another reference, in space group R-3c, lies 1338 meV per atom above the crystal. It gives no polarisation, since it has no gap, or one under 0.15 eV, in r²SCAN (whose gaps are usually too narrow).", "The search found only far references, which take a large shear, or a shift of over 1.2 Å for some atom or 0.56 Å as a root mean square. A real crystal may well not switch by so long a route.", "A path with a barrier of over 300 meV per atom doesn't show that a field could reverse the crystal."]}, "run_times": {"this_property": ["The learned potential PET-OMat, screening of polarisation-switching paths (34 atoms, 5 paths): 26 s on 4 vCPUs (Intel Xeon).", "r²SCAN relaxation, 5 runs (34 atoms): from 10 s (25 k-points, 11 steps) to 49 s (80 k-points, 7 steps) on 16 vCPUs, summing to 1.8 min.", "r²SCAN single point (34 atoms, 108 k-points): 6 s on 16 vCPUs (AMD EPYC).", "r²SCAN single point with band energies (34 atoms, 3×3×3 k-mesh, bands at 35 k-points): 21 s on 16 vCPUs (Intel Xeon).", "r²SCAN single point with band energies (34 atoms, 3×3×3 k-mesh, bands at 3 k-points): 22 s on 4 vCPUs (Intel Xeon).", "r²SCAN single point with Berry-phase polarisation, 21 runs (34 atoms, 3×3×3 k-mesh): 23 to 56 s each on 4 vCPUs (Intel Xeon), summing to 14 min.", "Together these used 94 vCPU-minutes."]}}